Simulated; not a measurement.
{"formula": "C13H12N2O2", "space_group": "Cc", "property": "electric field gradients and quadrupole couplings", "method": {"name": "r²SCAN+rVV10", "program": "dft", "known_error": "In our tests on 74 crystals, 83 quadrupole couplings of various elements lay typically 10% from the measured ones, and within 25% four times in five, though small ones can be far off."}, "notes": ["The gradients are for atoms at rest. Vzz is the tensor's principal value of largest size. A coupling is the size of eQVzz/h, for the isotope's tabulated quadrupole moment Q (Stone, IAEA, INDC(NDS)-0833, 2021). A site's number counts its element's sites in the structure's order.", "Our tests had no ²H, and no ¹⁴N in a molecule. Where water or a CH₃, NH₃ or NH₄ group turns, a measured coupling is an average, and can be far smaller.", "The remaining notes are on the crystal's structure and ground state.", "In a crystal of molecules, the gap in r²SCAN+rVV10 was typically 35 to 45% narrower than by G₀W₀ in our tests."], "caution": "Some of these results are doubtful; see the notes after them.", "values": {"sites": {"C1": {"Vzz_1e21_V_per_m2": 2.46, "asymmetry": 0.07}, "C2": {"Vzz_1e21_V_per_m2": 1.89, "asymmetry": 0.88}, "C3": {"Vzz_1e21_V_per_m2": 3.41, "asymmetry": 0.73}, "C4": {"Vzz_1e21_V_per_m2": 3.31, "asymmetry": 0.13}, "C5": {"Vzz_1e21_V_per_m2": 3.1, "asymmetry": 0.06}, "C6": {"Vzz_1e21_V_per_m2": 2.72, "asymmetry": 0.11}, "C7": {"Vzz_1e21_V_per_m2": 2.55, "asymmetry": 0.23}, "C8": {"Vzz_1e21_V_per_m2": 2.92, "asymmetry": 0.15}, "C9": {"Vzz_1e21_V_per_m2": 3.29, "asymmetry": 0.87}, "C10": {"Vzz_1e21_V_per_m2": 4.07, "asymmetry": 0.13}, "C11": {"Vzz_1e21_V_per_m2": -2.95, "asymmetry": 0.15}, "C12": {"Vzz_1e21_V_per_m2": 1.39, "asymmetry": 0.76}, "C13": {"Vzz_1e21_V_per_m2": 2.62, "asymmetry": 0.16}, "H1": {"Vzz_1e21_V_per_m2": 2.87, "asymmetry": 0.07, "isotope": "2H", "quadrupole_coupling_size_MHz": 0.198, "highest_NQR_line_MHz": 0.152}, "H2": {"Vzz_1e21_V_per_m2": 2.72, "asymmetry": 0.06, "isotope": "2H", "quadrupole_coupling_size_MHz": 0.188, "highest_NQR_line_MHz": 0.144}, "H3": {"Vzz_1e21_V_per_m2": 2.76, "asymmetry": 0.08, "isotope": "2H", "quadrupole_coupling_size_MHz": 0.19, "highest_NQR_line_MHz": 0.147}, "H4": {"Vzz_1e21_V_per_m2": 2.78, "asymmetry": 0.09, "isotope": "2H", "quadrupole_coupling_size_MHz": 0.192, "highest_NQR_line_MHz": 0.148}, "H5": {"Vzz_1e21_V_per_m2": 2.94, "asymmetry": 0.05, "isotope": "2H", "quadrupole_coupling_size_MHz": 0.203, "highest_NQR_line_MHz": 0.155}, "H6": {"Vzz_1e21_V_per_m2": 2.88, "asymmetry": 0.07, "isotope": "2H", "quadrupole_coupling_size_MHz": 0.199, "highest_NQR_line_MHz": 0.152}, "H7": {"Vzz_1e21_V_per_m2": 2.77, "asymmetry": 0.06, "isotope": "2H", "quadrupole_coupling_size_MHz": 0.192, "highest_NQR_line_MHz": 0.147}, "H8": {"Vzz_1e21_V_per_m2": 2.09, "asymmetry": 0.1, "isotope": "2H", "quadrupole_coupling_size_MHz": 0.144, "highest_NQR_line_MHz": 0.112}, "H9": {"Vzz_1e21_V_per_m2": 2.87, "asymmetry": 0.08, "isotope": "2H", "quadrupole_coupling_size_MHz": 0.198, "highest_NQR_line_MHz": 0.152}, "H10": {"Vzz_1e21_V_per_m2": 2.86, "asymmetry": 0.06, "isotope": "2H", "quadrupole_coupling_size_MHz": 0.198, "highest_NQR_line_MHz": 0.151}, "H11": {"Vzz_1e21_V_per_m2": 2.81, "asymmetry": 0.04, "isotope": "2H", "quadrupole_coupling_size_MHz": 0.194, "highest_NQR_line_MHz": 0.147}, "H12": {"Vzz_1e21_V_per_m2": 2.84, "asymmetry": 0.07, "isotope": "2H", "quadrupole_coupling_size_MHz": 0.196, "highest_NQR_line_MHz": 0.151}, "O1": {"Vzz_1e21_V_per_m2": 12.6, "asymmetry": 0.21, "isotope": "17O", "quadrupole_coupling_size_MHz": 7.83, "highest_NQR_line_MHz": 2.33}, "O2": {"Vzz_1e21_V_per_m2": -14.6, "asymmetry": 0.08, "isotope": "17O", "quadrupole_coupling_size_MHz": 9.02, "highest_NQR_line_MHz": 2.7}, "N1": {"Vzz_1e21_V_per_m2": -10.3, "asymmetry": 0.05, "Vzz_axis": "at 81° to its shortest bond (to C)", "isotope": "14N", "quadrupole_coupling_size_MHz": 5.1, "highest_NQR_line_MHz": 3.88}, "N2": {"Vzz_1e21_V_per_m2": -7.33, "asymmetry": 0.23, "Vzz_axis": "at 57° to its shortest bond (to C)", "isotope": "14N", "quadrupole_coupling_size_MHz": 3.62, "highest_NQR_line_MHz": 2.92}}}, "structure": {"cell": {"a": 11.477, "b": 8.603, "c": 11.386, "beta": 102.93}, "sites": [["C", "4a", 0, 0.0105, 0], ["C", "4a", 0.0127, 0.2919, 0.4187], ["C", "4a", 0.0843, 0.0958, 0.5563], ["C", "4a", 0.1296, 0.4708, 0.9498], ["C", "4a", 0.2192, 0.1071, 0.3121], ["C", "4a", 0.228, 0.2153, 0.2238], ["C", "4a", 0.317, 0.018, 0.3667], ["C", "4a", 0.3358, 0.2314, 0.1882], ["C", "4a", 0.3547, 0.2788, 0.7275], ["C", "4a", 0.4207, 0.4614, 0.8956], ["C", "4a", 0.4243, 0.0333, 0.33], ["C", "4a", 0.4271, 0.3124, 0.8508], ["C", "4a", 0.4336, 0.1401, 0.2404], ["H", "4a", 0.0168, 0.3505, 0.711], ["H", "4a", 0.1206, 0.4393, 0.0405], ["H", "4a", 0.1518, 0.0644, 0.6357], ["H", "4a", 0.1384, 0.3659, 0.8992], ["H", "4a", 0.1354, 0.0909, 0.3385], ["H", "4a", 0.1508, 0.2856, 0.1843], ["H", "4a", 0.2095, 0.4585, 0.4567], ["H", "4a", 0.1971, 0.3188, 0.6248], ["H", "4a", 0.3105, 0.0618, 0.9387], ["H", "4a", 0.3443, 0.3153, 0.1192], ["H", "4a", 0.3559, 0.4585, 0.3445], ["H", "4a", 0.4964, 0.3731, 0.535], ["O", "4a", 0.2478, 0.3461, 0.7079], ["O", "4a", 0.3913, 0.2046, 0.6522], ["N", "4a", 0.0251, 0.4431, 0.3857], ["N", "4a", 0.0893, 0.2425, 0.519]], "relaxed_in": "r²SCAN+rVV10", "starting_structure": "a measured one from the Crystallography Open Database"}, "ground_state": {"method": "r²SCAN+rVV10", "program": "dft", "energy_above_hull_meV_per_atom": 201, "magnetic_order": "none"}, "notes_on_the_results": {"notes": ["By Löwdin's projections, N1's p orbital along the axis of Vzz holds 1.61 electrons, and the two across it 1.16 each on average; N2's p orbital along the axis of Vzz holds 1.54 electrons, and the two across it 1.20 each on average. These counts move charge from anions to cations, so they compare only between sites with like neighbours, and to about 0.03 electron. In our tests such counts followed large changes of a gradient, but not always those of about 10%.", "Where the asymmetry is near 1, Vzz's sign and axis say little."]}, "run_times": {"this_property": ["r²SCAN+rVV10 single point with electric field gradients (58 atoms, 96 k-points): 37 s on 16 vCPUs (Intel Xeon).", "r²SCAN+rVV10 single point (58 atoms, 96 k-points): 54 s on 16 vCPUs (Intel Xeon).", "Together these used 24 vCPU-minutes."]}}